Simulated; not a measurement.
{"formula": "Sr4SnTe5", "space_group": "I4", "property": "relaxed structure and formation energy", "method": {"name": "r²SCAN+rVV10", "program": "our DFT code"}, "notes": ["The values with spin–orbit coupling rest on a further run, with no atom moved. All the others leave it out. In our tests on six compounds, our DFT code and VASP differed by 0.01 eV per atom on average in the coupling's effect on the formation energy.", "The hull is built from a list of measured and predicted phases of these elements, in the same method. Most of those were relaxed by a learned potential and then loosely by DFT, which in a few left the potential's cell as it was.", "A label such as Te1 counts that element's sites, in the structure's order.", "The formation energy is relative to fcc Sr (ferromagnetic in r²SCAN+rVV10, unlike the real metal; the moments lower that metal by about 8 meV per Sr atom), grey Sn and trigonal Te.", "The gap in r²SCAN+rVV10 is typically 20 to 30% too narrow, by our tests."], "values": {"formation_energy_eV_per_atom": -1.666, "energy_above_hull_meV_per_atom": 23, "cohesive_energy_eV_per_atom": 4.04, "band_gap_eV": 1.92, "gap_is_direct": false, "least_direct_gap_eV": 1.96, "density_g_per_cm3": 5.06, "volume_Å3_per_atom": 36.33, "magnetic_order": "none", "formation_energy_with_spin_orbit_eV_per_atom": -1.656, "band_gap_with_spin_orbit_eV": 1.84, "least_direct_gap_with_spin_orbit_eV": 1.89, "dimensions_of_bonding": 3, "is_polar": true, "nearest_neighbours_Å": {"Sn–Te": 3.02, "Sr–Te": 3.31}, "neighbours": {"Sr": "6 Te (3 at 3.31, 2 at 3.32 and 1 at 3.36 Å) [SrTe₆ octahedron]", "Sn": "6 Te (1 at 3.02, 4 at 3.26 and 1 at 3.61 Å)", "Te1": "2 Sn at 3.02 and 3.61 Å and 4 Sr at 3.31 Å", "Te2": "1 Sn at 3.26 Å and 5 Sr (2 at 3.31, 2 at 3.32 and 1 at 3.36 Å)"}, "lowest_mixture_of_other_formulas": [{"formula": "SrTe", "space_group": "Fm-3m", "share_of_atoms": 0.8, "formation_energy_eV_per_atom": -2.04, "structure_is_from": "the Materials Project"}, {"formula": "SnTe", "space_group": "Fm-3m", "share_of_atoms": 0.2, "formation_energy_eV_per_atom": -0.283, "structure_is_from": "the Materials Project"}], "energy_above_that_mixture_meV_per_atom": 23}, "structure": {"cell": {"a": 10.467, "c": 6.631}, "sites": [["Sr", "8c", 0.0996, 0.3, 0], ["Sn", "2a", 0, 0, 0.4781], ["Te", "2a", 0, 0, 0.0229], ["Te", "8c", 0.0982, 0.2948, 0.4993]], "relaxed_in": "r²SCAN+rVV10", "before_relaxation": {"source": "a guess, made by putting other elements into a known structure and scaling its cell", "space_group": "I4", "cell": {"a": 10.459, "c": 6.684}, "sites": [["Sr", "8c", 0.1006, 0.2992, 0], ["Sn", "2a", 0, 0, 0.4721], ["Te", "2a", 0, 0, 0.0578], ["Te", "8c", 0.0968, 0.2924, 0.4984]]}}, "notes_on_the_results": {"notes": ["DFT reaches this structure both by itself and after a learned potential has taken the relaxation's first steps. No distortion of lower symmetry was looked for, except any that an order of spins or orbitals brings, so the crystal may be unstable against one.", "Through its 6 Te, Sr shares edges with 9 Sr and 3 Sn, and corners with 5 Sr (Sr–Te–Sr 175 to 178°) and 1 Sn. Through its 6 Te, Sn shares edges with 12 Sr, and corners with 4 Sr and 2 Sn (Sn–Te–Sn 180°).", "Another structure of this formula, one from Alexandria in space group I4/mmm, lies 3 meV per atom below the crystal, which counts as a tie, and has nearly the same volume.", "No moments survive from a start with parallel spins.", "The band gap is indirect, from the zone-boundary point k = (0.5, 0.5, 0.5) to a point near k = (0.08, 0.05, 0.51). The least direct gap lies at the zone-boundary point k = (0.5, 0.5, 0.5). Here k is in the reciprocal axes of the conventional cell."], "on_the_method": {"known_error": "On compounds with a large volume per atom in our tests, it missed measured formation enthalpies by 0.06 eV per atom and volumes by 1.7% on average. Its competing phases and elements may have used any of our builds. Put on one zero, their energies agreed within 0.13 meV per atom in nine of ten, but about one magnetic run in fifty ended in another state."}}, "run_times": {"relaxation_and_ground_state": ["The learned potential PET-MAD, first guess at the structure, which DFT may not use (10 atoms): 15 s on 4 vCPUs (AMD EPYC).", "Our DFT code, r²SCAN+rVV10 single point, 3 runs (10 atoms): from 9 s (3×3×3 k-mesh) to 17 s (32 k-points, spin-polarised) on 4 vCPUs (AMD EPYC), summing to 41 s.", "Our DFT code, r²SCAN+rVV10 relaxation, 3 runs (10 atoms): from 16 s (3×3×3 k-mesh, 5 steps) to 26 s (32 k-points, 6 steps) on 4 vCPUs (AMD EPYC), summing to 65 s.", "Our DFT code, r²SCAN+rVV10 relaxation (10 atoms, 108 k-points, 5 steps): 13 s on 16 vCPUs (AMD EPYC).", "Our DFT code, r²SCAN+rVV10 single point with band energies, 2 runs (10 atoms, 32 k-points): 11 s (bands at 45 k-points) and 12 s (bands at 38 k-points) on 16 vCPUs (AMD EPYC).", "Our DFT code, r²SCAN+rVV10 single point with band energies (10 atoms, 32 k-points, bands at 15 k-points): 18 s on 4 vCPUs (AMD EPYC).", "Our DFT code, r²SCAN+rVV10+SOC single point with band energies (10 atoms, 3×3×3 k-mesh, bands at 10 k-points): 14 s on 16 vCPUs (AMD EPYC).", "Together these used 23 vCPU-minutes."]}}